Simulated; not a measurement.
{"formula": "SrCuIrO6", "space_group": "C2", "property": "band gap and magnetic moments under pressure", "method": {"name": "r²SCAN, from cells of slightly less and more volume with the shape and atoms relaxed, at 0 K", "program": "dft", "known_error": "In our tests of r²SCAN on nine mostly stiff crystals without moments, the gap's dE/d ln V was on average 1.0 eV from the measured one and its dE/dP 7 meV per GPa, though a soft crystal's error per GPa can be many times that, and those tests say nothing of a magnet's slopes."}, "notes": ["The slopes leave out spin–orbit coupling, which can change them.", "The remaining notes are on the crystal's structure and ground state.", "r²SCAN binds monovalent Cu in oxides too weakly against divalent Cu and the metal, by about 0.1 eV for each Cu atom in our test against measurement. So it makes Cu₂O unstable against CuO and Cu, though the real one is stable.", "The magnetic orders were compared without spin–orbit coupling, which is strong on Ir, and can change which is lowest.", "r²SCAN can choose the wrong magnetic order, or give one to a crystal that really has none."], "caution": "Some of these results are doubtful; see the notes after them.", "values": {"gap_slope_with_pressure_meV_per_GPa": -9.7, "gap_slope_with_log_volume_eV": 0.81, "least_direct_gap_slope_with_log_volume_eV": 0.55, "log_moment_slope_with_log_volume": 0.13, "hydrostatic_bulk_modulus_GPa": 83.3}, "structure": {"cell": {"a": 5.431, "b": 8.54, "c": 5.273, "beta": 94.79}, "sites": [["Sr", "2a", 0, 0, 0], ["Cu", "2b", 0, 0.6964, 0.5], ["Ir", "2b", 0, 0.3525, 0.5], ["O", "4c", 0.123, 0.5351, 0.6957], ["O", "4c", 0.158, 0.2349, 0.7426], ["O", "4c", 0.1948, 0.8456, 0.673]], "relaxed_in": "r²SCAN", "starting_structure": "a calculated one from the Alexandria database"}, "ground_state": {"method": "r²SCAN", "program": "dft", "energy_above_hull_meV_per_atom": 83, "band_gap_eV": 0.54, "band_gap_with_spin_orbit_eV": 0.45, "magnetic_order": "antiferromagnetic"}, "notes_on_the_results": {"notes": ["With 2% less and more volume (steps of 0.02 in ln V), and the shape and atoms relaxed, in the same magnetic order, the pressure changes by +1.74 and −1.59 GPa, which is a bulk modulus of 83.3 GPa. Each 1% of volume changes a by 0.19%, b by 0.20% and c by 0.60%, and the angles too.", "The r²SCAN gap changes by −16 meV when squeezed and by +16 meV when stretched, so dE/d ln V is 0.81 eV and dE/dP is −9.7 meV per GPa.", "The least direct gap changes by −11 meV when squeezed and by +11 meV when stretched, so its dE/d ln V is 0.55 eV and its dE/dP is −6.7 meV per GPa.", "The integral of the spin density's size, which is 0.23 μB per atom, changes by −0.27% when squeezed and by +0.24% when stretched, so d ln m/d ln V is 0.13.", "A slope of under 1 eV in the volume is within the method's error, so even its sign is unsure.", "The remaining notes are on the crystal's structure and ground state.", "Without a U, the gap in r²SCAN of a compound with moments on an open d shell can be several times too narrow."]}, "run_times": {"this_property": ["r²SCAN relaxation in a fixed cell, 9 runs (18 atoms, 168 k-points, spin-polarised): from 44 s (1 step) to 2.2 min (7 steps) on 16 vCPUs (AMD EPYC), summing to 14 min.", "r²SCAN single point with band energies, 3 runs (18 atoms, 168 k-points, bands at 83 k-points, spin-polarised): 42 to 50 s each on 16 vCPUs (AMD EPYC), summing to 2.3 min.", "Together these used 4.4 vCPU-hours."]}}